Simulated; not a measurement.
{"formula": "LaPdAuSn", "space_group": "P-3m1", "property": "band gap", "method": {"name": "HSE06, without phonons or spin–orbit coupling", "program": "dft", "known_error": "In our tests HSE06 closed several narrow gaps, of up to 0.3 eV, and an optical one of 0.75 eV. A zero can also be false where the real crystal has a lower symmetry."}, "structure": {"cell": {"a": 4.715, "c": 9.632}, "sites": [["La", "2d", "1/3", "2/3", 0.2457], ["Pd", "2d", "1/3", "2/3", 0.9318], ["Au", "2d", "1/3", "2/3", 0.606], ["Sn", "1a", 0, 0, 0], ["Sn", "1b", 0, 0, 0.5]], "relaxed_in": "r²SCAN", "starting_structure": "a calculated one from the Open Quantum Materials Database"}, "values": {"band_gap_eV": 0.0, "band_gap_with_spin_orbit_eV": null}, "ground_state": {"method": "r²SCAN", "program": "dft", "energy_above_hull_meV_per_atom": 51, "band_gap_eV": 0.0, "band_gap_with_spin_orbit_eV": 0.0, "magnetic_order": "none"}, "notes_on_the_results": {"notes": ["HSE06 with spin–orbit coupling wasn't run, since so plain a metal would have no gap with it either."]}, "run_times": {"this_property": ["HSE06 single point with band energies (8 atoms, 108 k-points, bands at 7 k-points): 35 s on 16 vCPUs (AMD EPYC)."]}}